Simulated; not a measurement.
{"formula": "Ba3Sr", "space_group": "P2/m", "property": "relaxed structure and formation energy", "method": {"name": "r²SCAN", "program": "dft", "known_error": "On alloys and other crystals with few anions or none in our tests, it missed measured formation enthalpies by 0.05 eV per atom and volumes by 1.5% on average. Its competing phases and elements may have used one too. Put on one zero, their energies agreed within 0.13 meV per atom in nine of ten, but about one magnetic run in fifty ended in another state."}, "notes": ["A learned potential took the relaxation's first steps, and DFT finished it. No distortion of lower symmetry was looked for, except any that an order of spins or orbitals brings, so the crystal may be unstable against one.", "The hull is built from a list of measured and predicted phases of these elements, in the same method. Most of those were relaxed by a learned potential and then loosely by DFT, which in a few left the potential's cell as it was.", "The states at the Fermi level are averaged over about 0.1 eV.", "A label such as Ba1 counts that element's sites, in the structure's order.", "The formation energy is relative to bcc Ba and fcc Sr (ferromagnetic in r²SCAN, unlike the real metal; the moments lower that metal by about 8 meV per Sr atom)."], "caution": "Some of these results are doubtful; see the notes after them.", "structure": {"cell": {"a": 4.338, "b": 7.161, "c": 16.474, "beta": 96.17}, "sites": [["Ba", "2m", 0.2921, 0, 0.7531], ["Ba", "2n", 0.0833, 0.5, 0.3747], ["Ba", "2n", 0.3687, 0.5, 0.1231], ["Sr", "1a", 0, 0, 0], ["Sr", "1g", 0.5, 0, 0.5]], "relaxed_in": "r²SCAN", "before_relaxation": {"source": "a calculated one from the Alexandria database", "space_group": "P2/m", "cell": {"a": 4.289, "b": 7.013, "c": 8.181, "beta": 99.85}, "sites": [["Ba", "1a", 0, 0, 0], ["Ba", "2n", 0.2495, 0.5, 0.7481], ["Sr", "1g", 0.5, 0, 0.5]]}}, "values": {"formation_energy_eV_per_atom": -0.023, "energy_above_hull_meV_per_atom": 0, "cohesive_energy_eV_per_atom": 2.0, "band_gap_eV": 0.0, "states_at_fermi_level_per_eV_per_atom": 0.82, "unenhanced_sommerfeld_coefficient_mJ_per_K2_per_mol_of_atoms": 1.94, "density_g_per_cm3": 3.26, "volume_Å3_per_atom": 63.6, "magnetic_order": "antiferromagnetic", "kind_of_order_is_decided_in_this_method": true, "net_moment_μB_per_formula_unit": 0.0, "dimensions_of_bonding": 3, "is_polar": false, "nearest_neighbours_Å": {"Ba–Ba": 4.27, "Ba–Sr": 4.33, "Sr–Sr": 4.34}, "neighbours": {"Ba1": "10 Ba (6 at 4.30 to 4.38 and 4 at 5.08 to 5.14 Å) and 3 Sr (1 at 4.36, 1 at 4.39 and 1 at 4.83 Å) [1 more Sr at 5.11 Å]", "Ba2": "10 Ba at 4.27 to 5.19 Å and 4 Sr (2 at 4.42 and 2 at 4.96 Å)", "Ba3": "8 Ba at 4.30 to 4.90 Å and 2 Sr at 4.33 Å", "Sr1": "8 Ba (4 at 4.33, 2 at 4.39 and 2 at 4.83 Å) and 2 Sr at 4.34 Å", "Sr2": "2 Sr at 4.34 Å and 10 Ba (2 at 4.36, 4 at 4.42 and 4 at 4.96 Å)"}, "lowest_mixture_of_other_formulas": [{"formula": "Ba13Sr2", "space_group": "P-1", "share_of_atoms": 0.856, "formation_energy_eV_per_atom": -0.022, "structure_is_from": "Alexandria"}, {"formula": "BaSr17", "space_group": "C2/m", "share_of_atoms": 0.144, "formation_energy_eV_per_atom": -0.006, "structure_is_by_analogy": true}], "energy_above_that_mixture_meV_per_atom": -3}, "notes_on_the_results": {"notes": ["The crystal's relaxation began in space group P2/m with 4 atoms in the primitive cell, and didn't keep that symmetry.", "Another structure of this formula, one from Alexandria in space group P2/m too, with much the same sites but 5% smaller in volume, lies 27 meV per atom above the crystal.", "DFT often gives a metal weak moments that the real one lacks, so this one's may not be real.", "Against the structure on which the magnetic orders were first compared, the lowest one's relaxation strains the crystal by up to 3.3% and shifts atoms by up to 0.19 Å."]}, "run_times": {"relaxation_and_ground_state": ["The learned potential PET-MAD, first guess at the structure, which DFT may not use (4 atoms): 9 s on 4 vCPUs (Intel Xeon).", "r²SCAN single point, 11 runs: from 9 s (4 atoms, 128 k-points, light settings) to 61 s (8 atoms, 64 k-points, spin-polarised, light settings) on 4 vCPUs (AMD EPYC), summing to 7.0 min.", "r²SCAN single point, 3 runs (16 atoms, 40 k-points, spin-polarised, light settings): 37 to 75 s each on 16 vCPUs (AMD EPYC), summing to 2.5 min.", "r²SCAN relaxation, 4 runs (spin-polarised): from 38 s (4 atoms, 162 k-points, 7 steps) to 91 s (16 atoms, 42 k-points, 6 steps) on 16 vCPUs (AMD EPYC), summing to 4.6 min.", "r²SCAN single point (4 atoms, 128 k-points, spin-polarised, light settings): 82 s on 4 vCPUs (AMD EPYC).", "r²SCAN single point with band energies (16 atoms, 90 k-points, bands at 93 k-points, spin-polarised): 2.8 min on 16 vCPUs (AMD EPYC).", "Together these used 3.2 vCPU-hours."]}}